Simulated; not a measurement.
{"formula": "Sr2P7Cl", "space_group": "C2/c", "property": "relaxed structure and formation energy", "method": {"name": "r²SCAN+rVV10", "program": "dft"}, "notes": ["A learned potential took the relaxation's first steps, and DFT finished it. No distortion of lower symmetry was looked for, except any that an order of spins or orbitals brings, so the crystal may be unstable against one.", "The hull is built from a list of measured and predicted phases of these elements, in the same method. Most of those were relaxed by a learned potential and then loosely by DFT, which in a few left the potential's cell as it was.", "A label such as Sr1 counts that element's sites, in the structure's order.", "The formation energy is relative to fcc Sr (ferromagnetic in r²SCAN+rVV10, unlike the real metal; the moments lower that metal by about 8 meV per Sr atom), black P (measured enthalpies usually start from red P or else from white P, which lies higher) and Cl₂ molecules.", "The gap in r²SCAN+rVV10 is typically 20 to 30% too narrow, by our tests."], "caution": "Some of these results are doubtful; see the notes after them.", "structure": {"cell": {"a": 14.609, "b": 12.226, "c": 22.337, "beta": 103.86}, "sites": [["Sr", "4e", 0, 0.1399, 0.25], ["Sr", "4e", 0, 0.7152, 0.25], ["Sr", "8f", 0.0876, 0.201, 0.946], ["Sr", "8f", 0.1561, 0.4894, 0.6062], ["Sr", "8f", 0.2283, 0.4923, 0.3881], ["P", "8f", 0.0176, 0.3038, 0.0818], ["P", "8f", 0.0528, 0.0521, 0.4424], ["P", "8f", 0.0748, 0.3087, 0.5106], ["P", "8f", 0.0772, 0.1392, 0.0867], ["P", "8f", 0.0863, 0.2892, 0.3626], ["P", "8f", 0.1115, 0.1352, 0.668], ["P", "8f", 0.1537, 0.1622, 0.507], ["P", "8f", 0.1553, 0.1298, 0.8269], ["P", "8f", 0.1606, 0.1487, 0.4077], ["P", "8f", 0.167, 0.0294, 0.7478], ["P", "8f", 0.1692, 0.2853, 0.2414], ["P", "8f", 0.1804, 0.4604, 0.2447], ["P", "8f", 0.1962, 0.2762, 0.6989], ["P", "8f", 0.2251, 0.2745, 0.807], ["Cl", "8f", 0.0362, 0.4057, 0.866], ["Cl", "8f", 0.2151, 0.3891, 0.0032]], "relaxed_in": "r²SCAN+rVV10", "before_relaxation": {"source": "a calculated one from the Materials Project", "space_group": "C2/c", "cell": {"a": 14.786, "b": 12.365, "c": 22.584, "beta": 103.78}, "sites": [["Sr", "4e", 0, 0.1419, 0.25], ["Sr", "4e", 0, 0.7194, 0.25], ["Sr", "8f", 0.0874, 0.2002, 0.9466], ["Sr", "8f", 0.1555, 0.4894, 0.6062], ["Sr", "8f", 0.2282, 0.4922, 0.3879], ["P", "8f", 0.0165, 0.3032, 0.0823], ["P", "8f", 0.0534, 0.0532, 0.4425], ["P", "8f", 0.0739, 0.308, 0.5101], ["P", "8f", 0.0756, 0.14, 0.0872], ["P", "8f", 0.0876, 0.2882, 0.3629], ["P", "8f", 0.1129, 0.1339, 0.6687], ["P", "8f", 0.1531, 0.1632, 0.5071], ["P", "8f", 0.1563, 0.1286, 0.8266], ["P", "8f", 0.1614, 0.1494, 0.4086], ["P", "8f", 0.1669, 0.0288, 0.7478], ["P", "8f", 0.1687, 0.2889, 0.2414], ["P", "8f", 0.1817, 0.4627, 0.2447], ["P", "8f", 0.1976, 0.2737, 0.6994], ["P", "8f", 0.2261, 0.2719, 0.8068], ["Cl", "8f", 0.0361, 0.4043, 0.8654], ["Cl", "8f", 0.2146, 0.3892, 0.003]]}}, "values": {"formation_energy_eV_per_atom": -0.93, "energy_above_hull_meV_per_atom": 2, "cohesive_energy_eV_per_atom": 3.93, "band_gap_eV": 2.15, "gap_is_direct": false, "least_direct_gap_eV": 2.18, "density_g_per_cm3": 2.93, "volume_Å3_per_atom": 24.21, "magnetic_order": "none", "dimensions_of_bonding": 3, "is_polar": false, "nearest_neighbours_Å": {"P–P": 2.14, "Sr–Cl": 2.92, "Sr–P": 3.07}, "neighbours": {"Sr1": "8 P (6 at 3.09 to 3.21 and 2 at 3.74 Å) [4 more P at 4.07 to 4.14 Å]", "Sr2": "2 Cl at 2.92 Å and 8 P at 3.13 to 3.33 Å [2 more P at 3.97 Å]", "Sr3": "3 Cl (2 at 3.04 and 1 at 3.06 Å) and 5 P at 3.07 to 3.47 Å [1 more P at 3.65 Å]", "Sr4": "2 Cl at 3.03 and 3.19 Å and 6 P at 3.09 to 3.29 Å [1 more P at 3.68 Å]", "Sr5": "2 Cl at 3.00 Å and 6 P at 3.14 to 3.37 Å [1 more P at 3.72 Å]", "P1, P10 and P11": "3 P at 2.15 to 2.23 Å and 1 Sr at 3.09 to 3.21 Å", "P2 and P7": "3 P at 2.14 to 2.25 Å and 1 Sr at 3.13 to 3.18 Å", "P3, P4, P5 and P12": "2 P at 2.14 to 2.20 Å (97 to 99° apart) and 2 Sr at 3.07 to 3.30 Å", "P6 and P8": "2 P at 2.14 to 2.19 Å (98 to 99° apart) and 3 Sr at 3.13 to 3.47 Å", "P9": "3 P (1 at 2.15 and 2 at 2.25 Å) and 2 Sr at 3.24 and 3.74 Å", "P13 and P14": "3 P at 2.14 to 2.35 Å and 2 Sr at 3.23 to 3.37 Å", "Cl1 and Cl2": "4 Sr at 2.92 to 3.19 Å"}, "lowest_mixture_of_other_formulas": [{"formula": "SrP7", "space_group": "P2_1/c", "share_of_atoms": 0.5, "formation_energy_eV_per_atom": -0.427, "structure_is_by_analogy": true}, {"formula": "SrP3", "space_group": "C2/m", "share_of_atoms": 0.35, "formation_energy_eV_per_atom": -0.798, "structure_is_from": "the Materials Project"}, {"formula": "SrCl2", "space_group": "Pnma", "share_of_atoms": 0.15, "formation_energy_eV_per_atom": -2.932, "structure_is_by_analogy": true}], "energy_above_that_mixture_meV_per_atom": 2}, "notes_on_the_results": {"notes": ["Through its 5 to 8 P and 0 to 3 Cl, each Sr shares faces with 0 to 2 Sr, edges with 0 to 5 Sr, and corners with 2 to 6 Sr.", "The SrCl₂ in the mixture lies 9 meV per atom below a measured form, which is in space group Fm-3m (COD 1541509).", "Learned potentials relaxed some other structures of this formula and put them higher, and DFT didn't calculate them, so one may still be lower. The nearest is in space group P2_1/m, and is estimated to lie about 5 meV per atom higher.", "The relaxed crystal is itself among the listed phases, one from the Materials Project, and the Materials Project or the COD lists a sample in its space group.", "No moments survive from a start with parallel spins.", "The band gap is indirect, from a point near k = (0.42, 0, 0.24) to the zone-boundary point k = (1, 0, 0). At their nearest, the two edges' k-points lie 0.25 Å⁻¹ apart. The least direct gap lies at a point near k = (0.53, 0, 0.07). Here k is in the reciprocal axes of the conventional cell."], "on_the_method": {"known_error": "On compounds with a large volume per atom in our tests, it missed measured formation enthalpies by 0.06 eV per atom and volumes by 1.7% on average. Its competing phases and elements may have used any of our builds. Put on one zero, their energies agreed within 0.13 meV per atom in nine of ten, but about one magnetic run in fifty ended in another state."}}, "run_times": {"relaxation_and_ground_state": ["The learned potential PET-MAD, first guess at the structure, which DFT may not use (80 atoms): 24 s on 4 vCPUs (AMD EPYC).", "r²SCAN+rVV10 single point, 2 runs (80 atoms): 22 s (9 k-points, spin-polarised) and 26 s (24 k-points) on 16 vCPUs (AMD EPYC).", "r²SCAN+rVV10 relaxation (80 atoms, 9 k-points, 7 steps): 30 s on 16 vCPUs (AMD EPYC).", "r²SCAN+rVV10 single point with band energies, 3 runs (80 atoms, 9 k-points): from 55 s (bands at 15 k-points) to 61 s (bands at 35 k-points) on 16 vCPUs (AMD EPYC), summing to 2.9 min.", "Together these used 69 vCPU-minutes."]}}